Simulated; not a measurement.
{"material": "amorphous Si₃N₄", "defect": "Ta in place of Si", "method": "These results are calculated by density functional theory, in the hybrid HSE06 unless a key names another functional. The film is modelled by 6 periodic cells, with no surface, which were chosen from 32 for a low energy, a wide gap and few dangling bonds. First learned NEP potentials quenched them from the melt at about 20 K/ps and a chosen density, with springs against gas molecules, and the learned PET-MAD-S 1.6 annealed those. r²SCAN then aged each by keeping whichever of over 100 local disturbances lowered it, and r²SCAN+rVV10 relaxed it to zero stress. Plain r²SCAN then relaxed its atoms once more. Each site is a random Si atom of a cell. The film only relaxes about the defect, and isn't melted or annealed with it, so an impurity that was there during growth may be bonded otherwise. Our plane-wave PAW DFT code relaxed each charge at fixed volume and spin, first in r²SCAN (500 eV) from distorted starts and from the neighbouring charges' structures, and then in HSE06 (450 eV) from the best of those, at Γ. Spin–orbit coupling and zero-point motion are left out. Charged cells have Kumagai and Oba's correction, and vertical levels that of Gake et al., both in our own code, with the film's dielectric constants from perturbation theory in r²SCAN, at Γ in one to three of its cells.", "known_error": "In our tests, mostly on vacancies, H and main-group guests in oxides and nitrides, a site's thermodynamic level in HSE06 moved by 0.05 eV in VASP at the same structures (root mean square), by 0.2 in a cell four times as large, and by 0.2 with 60% more starts, which moved a mean of six sites by 0.1. Most hardly moved, and a few by 1 eV or more. Those starts moved HSE06's vertical levels by 0.4 eV, and formation energies in both HSE06 and r²SCAN by 0.2, apart from two sites in Si₃N₄. Where we compared them, HSE06's gaps of such cells lay from about 1.5 eV under measured ones (SiO₂ and AlN) to about 1 over (Nb₂O₅), so whether a level near an edge is in a real film's gap isn't settled.", "check_against_measurements": "We found no measured level of an identified defect in an amorphous nitride. In HSE06, eleven vertical levels in amorphous oxides were 0.9 eV from measured absorption, photoemission and detrapping energies (root mean square), which misses our bar of 0.6, though an absorption also has the attraction that these leave out. The error in a change was 1.2 eV, against 2.1 for predicting none. HSE06's thermodynamic levels in two silicate glasses failed against redox potentials in melts: under 80% of pairs were in order, and changes were worse than predicting none. A melt compensates each charge and these cells don't, and the errors follow the defect's charge, by about 1 eV for each unit.", "definitions": "A level is the Fermi level at which two relaxed charges are equal in energy, whatever barrier lies between them. A vertical level keeps the atoms of its first charge, and has no attraction between electron and hole. Each method's edges are its own highest filled and lowest empty levels of the same cell with nothing added. They can be tail states, and they and the film's own traps can lie on the miscoordinated atoms that a fast quench leaves. U is the level at which a charge gains an electron less that at which it loses one. It is given only at sites where every carrier is on or beside the defect, and the spin on the Ta changes in both steps with no bond between anions made or broken, so its mean needn't be the difference of the mean levels. A carrier counts as spread if under about half of it lies in a sphere of 15 atoms' volume. So small a cell can't hold a shallow, hydrogen-like state. A state with no unpaired electron is spin-restricted. Each method has its own state of each charge, which is the lowest that it found, except that one with a spread carrier has to be 0.7 eV lower to count, and one with a carrier trapped elsewhere 0.5 eV. Charges that weren't tried can be lower, as the film itself can trap further carriers. A bond is any contact within 0.45 Å of the covalent radii's sum that no third atom bridges at over 80°. Formation energies have the Fermi level at the method's own valence edge, and exchange atoms with bcc Ta and Si. They leave out what the glass itself gained, where undoing the defect shows a gain. If the Ta held all the change, its formal valence would be the charge plus 4.", "charges_tried": ["+1", "0", "−1"], "sites": 6, "levels": [{"charges": "+1/0", "above_valence_edge_in_hse06_ev": {"mean": 2.5, "standard_deviation": 0.46, "sites": 6}, "below_conduction_edge_in_hse06_ev": {"mean": 1.71, "standard_deviation": 0.47, "sites": 6}, "above_valence_edge_by_site_in_hse06_ev": [2.84, 2.09, 2.37, 3.05, 2.77, 1.88], "above_valence_edge_in_r2scan_ev": {"mean": 1.81, "standard_deviation": 0.41, "sites": 6}}, {"charges": "0/−1", "above_valence_edge_in_hse06_ev": {"mean": 2.35, "standard_deviation": 0.42, "sites": 6}, "below_conduction_edge_in_hse06_ev": {"mean": 1.86, "standard_deviation": 0.38, "sites": 6}, "above_valence_edge_by_site_in_hse06_ev": [3.02, 2.1, 2.64, 1.93, 2.4, 2.04], "above_valence_edge_where_all_carriers_are_on_or_beside_the_defect_in_hse06_ev": {"mean": 2.44, "standard_deviation": 0.4, "sites": 5}, "above_valence_edge_in_r2scan_ev": {"mean": 1.76, "standard_deviation": 0.18, "sites": 6}, "notes_on_hse06": ["At 1 of the 6 sites a carrier lies mainly on the film's atoms beyond the defect's first neighbours at charge −1, in a trap that the film has anyway or that the defect made."]}, {"charges": "+1/−1", "above_valence_edge_in_hse06_ev": {"mean": 2.43, "standard_deviation": 0.35, "sites": 6}, "below_conduction_edge_in_hse06_ev": {"mean": 1.78, "standard_deviation": 0.34, "sites": 6}, "above_valence_edge_by_site_in_hse06_ev": [2.93, 2.09, 2.51, 2.49, 2.59, 1.96], "above_valence_edge_where_all_carriers_are_on_or_beside_the_defect_in_hse06_ev": {"mean": 2.42, "standard_deviation": 0.39, "sites": 5}, "above_valence_edge_in_r2scan_ev": {"mean": 1.79, "standard_deviation": 0.28, "sites": 6}, "notes_on_hse06": ["At 1 of the 6 sites a carrier lies mainly on the film's atoms beyond the defect's first neighbours at charge −1, in a trap that the film has anyway or that the defect made."]}], "vertical_levels": [{"from_charge": "+1", "to_charge": "0", "above_valence_edge_in_hse06_ev": {"mean": 3.29, "standard_deviation": 0.41, "sites": 6}, "below_conduction_edge_in_hse06_ev": {"mean": 0.92, "standard_deviation": 0.31, "sites": 6}, "above_valence_edge_by_site_in_hse06_ev": [3.43, 3.6, 3.1, 3.65, 3.42, 2.54]}, {"from_charge": "0", "to_charge": "+1", "above_valence_edge_in_hse06_ev": {"mean": 1.43, "standard_deviation": 0.82, "sites": 6}, "below_conduction_edge_in_hse06_ev": {"mean": 2.78, "standard_deviation": 0.8, "sites": 6}, "above_valence_edge_by_site_in_hse06_ev": [2.26, 0.56, 1.62, 2.38, 1.28, 0.46]}, {"from_charge": "0", "to_charge": "−1", "above_valence_edge_in_hse06_ev": {"mean": 3.28, "standard_deviation": 0.42, "sites": 3}, "below_conduction_edge_in_hse06_ev": {"mean": 0.88, "standard_deviation": 0.49, "sites": 3}, "above_valence_edge_by_site_in_hse06_ev": [null, 3.15, null, null, 3.75, 2.95], "notes_on_hse06": ["At 3 of the 6 sites there is no value, as a carrier lay away from the defect, the orbital nearest the gap wasn't the defect's, the changed state wasn't found on it, or a calculation failed. The mean leaves such sites out."]}, {"from_charge": "−1", "to_charge": "0", "above_valence_edge_in_hse06_ev": {"mean": 1.32, "standard_deviation": 0.16, "sites": 5}, "below_conduction_edge_in_hse06_ev": {"mean": 2.9, "standard_deviation": 0.21, "sites": 5}, "above_valence_edge_by_site_in_hse06_ev": [1.56, 1.2, 1.4, null, 1.27, 1.16], "notes_on_hse06": ["At 1 of the 6 sites there is no value, as a carrier lay away from the defect, the orbital nearest the gap wasn't the defect's, the changed state wasn't found on it, or a calculation failed. The mean leaves such sites out."]}], "u_by_charge_in_hse06_ev": {"0": {"mean": 0.05, "standard_deviation": 0.25, "sites": 5}}, "states_in_hse06": [{"charge": "+1", "sites_where_it_is_the_lowest_of_the_charges_tried_somewhere_in_the_gap": 6, "sites_by_unpaired_electrons": {"0": 6}, "bonds_of_the_added_Ta": {"N": {"mean_number": 5.0, "mean_length_angstrom": 2.05}}, "formation_energy_in_r2scan_ev": {"mean": -0.02, "standard_deviation": 0.63, "sites": 6}}, {"charge": "0", "sites_by_where_its_carriers_lie": {"on or beside the defect": 6}, "sites_where_it_is_the_lowest_of_the_charges_tried_somewhere_in_the_gap": 4, "sites_by_unpaired_electrons": {"1": 6}, "sites_by_element_with_most_spin": {"Ta": 4, "Si": 2}, "spin_on_the_added_Ta_where_the_state_has_unpaired_electrons": {"mean": 0.43, "standard_deviation": 0.22, "sites": 6}, "bonds_of_the_added_Ta": {"N": {"mean_number": 4.8, "mean_length_angstrom": 2.06}}, "formation_energy_in_r2scan_ev": {"mean": 1.79, "standard_deviation": 0.4, "sites": 6}}, {"charge": "−1", "sites_by_where_its_carriers_lie": {"on or beside the defect": 5, "some trapped elsewhere in the film": 1}, "sites_where_it_is_the_lowest_of_the_charges_tried_somewhere_in_the_gap": 6, "sites_by_unpaired_electrons": {"0": 6}, "the_guests_spin_and_bonds_are_of": "the 5 of these sites with no carrier elsewhere", "bonds_of_the_added_Ta": {"N": {"mean_number": 4.6, "mean_length_angstrom": 2.05}, "Si": {"mean_number": 0.4, "mean_length_angstrom": 2.58}}, "formation_energy_in_r2scan_ev": {"mean": 3.55, "standard_deviation": 0.45, "sites": 6}}], "film": {"cells": 6, "atoms_in_a_cell": {"N": 64, "Si": 48}, "atoms_of_all_its_cells_by_number_of_bonds_in_r2scan": {"N": {"2": 9, "3": 355, "4": 20}, "Si": {"4": 277, "5": 11}}, "density_in_r2scan_rvv10_g_per_cm3": 3.07, "static_dielectric_constant_in_r2scan": 8.51, "electronic_dielectric_constant_in_r2scan": 4.21, "gap_in_hse06_ev": 4.21, "gap_in_r2scan_ev": 3.29, "cells_found_to_trap_one_hole_stably_with_nothing_added_in_hse06": "6 of 6", "level_of_that_hole_above_valence_edge_in_hse06_ev": {"mean": 0.37, "standard_deviation": 0.08, "sites": 6}, "cells_found_to_trap_one_electron_stably_with_nothing_added_in_hse06": "6 of 6", "level_of_that_electron_above_valence_edge_in_hse06_ev": {"mean": 3.05, "standard_deviation": 0.23, "sites": 6}}, "run_times": ["a batch of r²SCAN relaxations in our DFT code, 70 runs (112 atoms): 10 to 346 s each on 16 vCPUs (AMD EPYC).", "a batch of HSE06 relaxations in our DFT code, 32 runs (112 atoms): 22 to 413 s each on 16 vCPUs (AMD EPYC).", "a batch of HSE06 single points in our DFT code, 6 runs (112 atoms): 109 to 159 s each on 16 vCPUs (AMD EPYC)."]}